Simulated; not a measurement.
{"formula": "Cu2MgO4", "space_group": "I4_1/a", "property": "lattice thermal conductivity", "of": {"temperature_K": 600}, "method": {"name": "the phonons' Boltzmann equation with three-phonon, four-phonon and isotope scattering, and wave-like tunnelling between branches, on forces from r²SCAN", "program": "The DFT code, phono3py 4.13 and FourPhonon 1.3, with our own scripts for the force constants", "known_error": "In our test of r²SCAN near 300 K on 7 crystals with such strongly damped phonons, it was typically a factor of 1.4 from the measured value, and mostly too low."}, "notes": ["The crystal is taken as perfectly ordered, and any mixing of its elements on one kind of site, as in a solid solution, would usually lower the conductivity, and greatly if their masses differ widely.", "The conductivity is a mean over directions, for the perfect lattice as it is at 0 K, whether or not that survives to this temperature.", "The force constants were fitted to the forces in 100 randomly displaced supercells, with Born charges found by perturbation theory with r²SCAN.", "The strongest bonds set the cubic forces' share, which says little of a loosely held atom.", "The carriers' medians are weighted by the heat that each mode carries, and that of the free path needn't be the product of the other two. These medians follow whichever modes still carry the heat, so more scattering can raise them.", "Branches are counted from the lowest at each wavevector.", "The phonons' mesh has 490 wavevectors, and a listed mode's share of the heat is that of all its equivalent wavevectors together. The modes nearest Γ also stand for the longer waves that the mesh misses, so their shares, and those of the lowest frequencies, depend on the mesh. The four-phonon rates are sampled at random, so the lifetime and share of a mode that is scattered mostly that way can be far off.", "Tunnelling between branches is in the conductivity, and is left out of the shares of the heat and of the medians.", "The grains' walls are taken to scatter every phonon. The values by axis within one grain have the bulk crystal's tunnelling.", "Wavevectors q are in the reciprocal axes of the conventional cell.", "The remaining notes are on the crystal's structure and ground state.", "In our tests on oxides and fluorides of Cu or Ag that is beyond divalent, the gap in r²SCAN was typically 45 to 65% narrower than HSE06's, which may itself be too wide."], "caution": "Some of these results are doubtful; see the notes after them.", "structure": {"origin_choice": 2, "cell": {"a": 5.368, "c": 9.313}, "sites": [["Cu", "8c", 0, 0, 0], ["Mg", "4b", 0, 0.25, 0.625], ["O", "16f", 0.1569, 0.0468, 0.8272]], "relaxed_in": "r²SCAN", "starting_structure": "a calculated one from the Materials Project"}, "values": {"conductivity_W_per_m_K": 3.1, "conductivity_by_axis_W_per_m_K": {"a": 3.1, "b": 3.1, "c": 3.1}, "isotopically_pure_conductivity_W_per_m_K": 3.1, "conductivity_in_100_nm_grains_W_per_m_K": 2.7, "conductivity_by_axis_within_one_100_nm_grain_W_per_m_K": {"a": 2.7, "b": 2.7, "c": 2.9}, "frequency_below_which_heat_is_carried_in_100_nm_grains_cm-1": {"50%": 92, "90%": 398}, "percent_of_heat_by_the_lowest_three_branches_in_100_nm_grains": 69, "lattice_thermal_diffusivity_mm2_per_s": 0.78, "isochoric_heat_capacity_MJ_per_m3_K": 3.97, "heat_carriers": {"median_free_path_nm": 8.7, "median_speed_km_per_s": 3.5, "median_lifetime_ps": 2.3, "percent_of_heat_capacity_that_carries_half_the_heat": 0.81}, "frequency_below_which_heat_is_carried_cm-1": {"50%": 79, "90%": 335}, "percent_of_heat_by_frequency_cm-1": {"0 to 100": 61, "100 to 200": 21, "200 to 300": 7, "300 to 400": 3, "400 to 500": 1, "500 to 600": 4, "over 600": 3}, "percent_of_heat_by_branch": {"1": 27, "2": 27, "3": 20, "4": 1, "5": 1, "6": 1, "7 to 42": 24}, "modes_that_carry_the_most_heat": [{"branch": 3, "at": "q = (1/7, 0, 0)", "equivalent_wavevectors": 4, "frequency_cm-1": 60, "speed_km_per_s": 6.6, "lifetime_ps": 6.5, "percent_of_heat": 5.8}, {"branch": 2, "at": "q = (1/7, 0, 0)", "equivalent_wavevectors": 4, "frequency_cm-1": 32, "speed_km_per_s": 3.6, "lifetime_ps": 16, "percent_of_heat": 4.2}, {"branch": 3, "at": "q = (1/7, 0, 1/5)", "equivalent_wavevectors": 8, "frequency_cm-1": 76, "speed_km_per_s": 6.3, "lifetime_ps": 3.1, "percent_of_heat": 4.2}, {"branch": 2, "at": "q = (1/7, 1/7, 0)", "equivalent_wavevectors": 4, "frequency_cm-1": 49, "speed_km_per_s": 4.4, "lifetime_ps": 9.9, "percent_of_heat": 3.3}, {"branch": 1, "at": "q = (1/7, 0, 0)", "equivalent_wavevectors": 4, "frequency_cm-1": 27, "speed_km_per_s": 3.7, "lifetime_ps": 10, "percent_of_heat": 2.9}, {"branch": 1, "at": "q = (1/7, 0, 1/5)", "equivalent_wavevectors": 8, "frequency_cm-1": 37, "speed_km_per_s": 3.4, "lifetime_ps": 7.3, "percent_of_heat": 2.8}, {"branch": 2, "at": "q = (0, 0, 1/5)", "equivalent_wavevectors": 2, "frequency_cm-1": 26, "speed_km_per_s": 3.5, "lifetime_ps": 22, "percent_of_heat": 2.1}, {"branch": 1, "at": "q = (0, 0, 1/5)", "equivalent_wavevectors": 2, "frequency_cm-1": 26, "speed_km_per_s": 3.5, "lifetime_ps": 22, "percent_of_heat": 2.1}], "heat_capacity_weighted_anharmonic_linewidth_percent_of_frequency": 5.2, "that_linewidth_without_four_phonon_scattering_percent": 3.3, "cubic_forces_at_classical_thermal_displacements_percent_of_harmonic": 20, "four_phonon_percent_of_heat_carrying_phonons_scattering": 22, "tunnelling_percent_of_conductivity": 21}, "ground_state": {"method": "r²SCAN", "program": "dft", "energy_above_hull_meV_per_atom": 12, "magnetic_order": "none"}, "notes_on_the_results": {"notes": ["The conductivity would be 26% higher without four-phonon scattering, and unchanged in the relaxation-time approximation.", "Our own correction for the longest sound waves, which phono3py's mesh samples poorly, gives 12% of the conductivity.", "Tunnelling isn't calculated again for the mean values without four-phonon scattering, with one isotope of each element and in grains, but is held at 0.67 W/(m K).", "By the fitted force constants, the lowest optical mode at Γ is 128 cm⁻¹, moving the atoms mostly along c, with 86% of its kinetic energy on Mg and 10% on Cu; and the lowest mode of the waves that double the cell, at the zone-boundary point q = (0, 0, 1), is 78 cm⁻¹, with 50% of its kinetic energy on Cu, 37% on O and 13% on Mg.", "At 600 K its phonons are strongly damped. Heat then also shifts their frequencies, which is left out, and can change the value by a third or more.", "A separate calculation of its harmonic spectrum, by frozen waves, found no imaginary mode at its own wavevectors.", "The remaining notes are on the crystal's structure and ground state.", "The crystal's relaxation moved far from the starting structure."]}, "run_times": {"this_property": ["Drawing of randomly displaced supercells: 2 s on 4 vCPUs (AMD EPYC).", "r²SCAN single point, 100 runs: from 10 s (42 atoms, 18 k-points) to 35 s (70 atoms, 24 k-points) on 16 vCPUs (AMD EPYC), summing to 27 min.", "r²SCAN single point, 4 runs (42 atoms, 12 k-points): 24 to 26 s each on 4 vCPUs (AMD EPYC), summing to 99 s.", "r²SCAN DFPT permittivity and Born charges with their ground state (14 atoms, 6×6×6 k-mesh, further k-points of its own for the field's response): 11 s on 16 vCPUs (AMD EPYC).", "phono3py and FourPhonon, phonon Boltzmann transport with three-phonon scattering and randomly sampled four-phonon processes, after a fit of force constants to given forces (14 atoms, 490 three-phonon q-points): 5.0 min on 16 vCPUs (AMD EPYC).", "Together these used 8.7 vCPU-hours."]}}